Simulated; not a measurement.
{"material": "amorphous SiO₂/largely crystalline HfO₂ with an oxide layer of 75% La and 25% Li", "family": "dipole layers between amorphous silica and largely crystalline hafnia", "design": {"dopant": "La", "codopant": "Li", "share": 25}, "added_cations_1e14_per_cm2": {"La": 5.44, "Li": 1.81}, "method": "Learned potentials made this structure. NEP89 quenched the two films, and PET-MAD relaxed them, and then, with every mass set to 25 u, melted the middle of the stack at 5000 K, held it at 3200 K for 4.5 ps, cooled it to 1400 K in 9 ps and then to 100 K, and relaxed it. r²SCAN at 500 eV (PAW, Γ point, dipole correction) then relaxed it for up to 12 steps, towards 0.12 eV/Å. Atoms tagged 0 stayed where the potentials put them, and those tagged 2 moved as one body. The undoped stacks' and crystalline oxides' values were calculated beforehand in the DFT code, with the same PAW files. A threshold shift is the vacuum step of a blank, which is the same stack with a layer of HfO₂, less this stack's.", "check_against_measurements": "This method missed its check: for six elements, differences between mean shifts were 0.32 V off, where 0.25 was allowed and predicting no change gives 0.44. That supports a large change's direction, and not its size. The other quantities are unchecked. No measured shift was compared for Li.", "limits": "There is no silicon channel, gate metal or fixed charge, and the layer was put at the interface by hand. The potentials have no explicit long-range electrostatics. PET-MAD's energies favour large dipoles more than r²SCAN's do, so it probably exaggerates differences between layers. The slab's free faces can set its gap. The melt's height is fixed by an assumed volume for each oxide, which the added thickness mostly repeats.", "note": "This is one small glass. Its step scatters from glass to glass by 0.6 to 1.2 V, depending on the layer, so only the mean of many is a prediction. A state's shares are as the DFT code divides it among the atoms, and another division would give other shares.", "zero_of_the_shifts": "The blank only adds HfO₂ to HfO₂, which should shift nothing, yet its vacuum step lies 0.26 ± 0.05 V from that of the stack with no layer, for an unknown cause. So the zero of these shifts is unsure by about that much, and those from the blank were mostly more negative than the measured ones.", "threshold_shift_of_all_cells_V": {"mean": -0.738, "standard_error": 0.068, "cells": 127, "mean_from_the_stack_with_no_layer": -0.471}, "r2SCAN": {"vacuum_step_hafnia_less_silica_eV": 0.237, "slab_gap_eV": 3.516, "highest_filled_state_shares": {"O": 0.94, "Si": 0.0, "Hf": 0.06, "Li": 0.0, "La": 0.0}, "lowest_empty_state_shares": {"O": 0.6, "Si": 0.38, "Hf": 0.0, "Li": 0.01, "La": 0.01}, "threshold_shift_V": -1.203, "largest_force_left_eV_per_angstrom": 0.77, "dopants": {"La": {"effective_coordination_number": 5.2, "oxygen_bond_angstrom": 2.41, "share_of_its_oxygens_on_Si": 0.46, "share_of_its_oxygens_on_Hf": 0.69}, "Li": {"effective_coordination_number": 2.77, "oxygen_bond_angstrom": 1.978, "share_of_its_oxygens_on_Si": 0.4, "share_of_its_oxygens_on_Hf": 0.6}}, "Si_O_Si_bridges": 41, "oxygens_on_one_Si": 14, "O_O_bonds": 0}, "HSE06_on_that_structure": {"vacuum_step_hafnia_less_silica_eV": 0.165, "slab_gap_eV": 4.45}, "structure_from_the_learned_potentials": {"cell_angstrom": [10.5, 10.5, 29.0], "elements": "O Si Si Si O O O Si O O O O O O O Si O O Si Si O O Si O O Si O O Si O Si O Si O Si O O O Si O O O O O Si Si O O O Si O O O O Si O O Si O O O O O Si O Si O Si Si Si O O O O Hf O O O Hf Hf O Hf O Hf Hf O O Hf O O O O Hf O O O O Hf Hf O O O Hf O O Hf O O O O Hf O Hf Hf O O Hf Hf Hf O O O O O O O O O Hf O O Hf Hf Hf Hf O O O O Hf O O O O Li La O O O O La La La O O Li La O O O La O", "tags": "000101011001010100111011011100010111100000010000100101010111101011000101121212111112222212121112122222221121222112121211212212111121221211222111111111111111111111", "positions_angstrom": [[7.743, 0.365, 5.551], [9.655, 6.299, 8.17], [7.18, 1.645, 6.426], [8.516, 6.611, 11.194], [1.966, 5.513, 5.753], [2.85, 3.825, 9.728], [10.245, 7.582, 7.385], [1.865, 9.178, 10.372], [0.448, 2.174, 13.858], [6.762, 8.245, 5.357], [7.498, 1.3, 8.004], [8.667, 0.764, 14.249], [8.402, 5.485, 7.519], [2.213, 10.473, 11.292], [0.429, 5.288, 8.092], [7.017, 0.415, 14.168], [3.124, 0.401, 6.778], [3.268, 7.054, 7.516], [2.026, 8.412, 14.575], [3.528, 3.329, 11.139], [7.215, 5.61, 11.302], [9.973, 4.476, 5.8], [5.824, 5.354, 12.166], [6.72, 10.207, 12.691], [5.882, 6.712, 7.344], [0.115, 6.282, 13.636], [7.871, 8.086, 11.525], [7.37, 10.205, 10.091], [1.796, 0.036, 7.648], [5.55, 1.588, 6.227], [4.544, 6.226, 8.102], [5.311, 8.932, 10.916], [3.195, 3.532, 8.194], [9.16, 6.593, 9.691], [1.598, 3.34, 13.503], [6.24, 1.841, 14.118], [9.771, 6.436, 14.986], [1.057, 1.199, 8.542], [6.973, 10.341, 8.553], [4.412, 6.795, 5.217], [4.245, 4.676, 7.72], [9.366, 8.758, 5.365], [4.045, 2.17, 8.303], [2.063, 3.36, 11.96], [7.913, 9.271, 5.946], [8.308, 4.665, 6.122], [7.144, 5.593, 5.318], [2.264, 9.379, 8.693], [8.768, 3.418, 14.238], [2.872, 6.86, 5.938], [5.365, 10.351, 8.195], [4.73, 6.726, 9.606], [7.734, 9.245, 7.594], [0.273, 9.134, 10.358], [6.051, 6.814, 5.732], [3.541, 8.929, 14.187], [7.751, 3.126, 6.096], [6.847, 9.311, 11.368], [6.423, 9.967, 15.306], [5.192, 3.869, 16.14], [4.975, 6.767, 12.237], [1.903, 3.441, 7.182], [9.691, 6.277, 12.275], [0.908, 4.65, 6.659], [1.348, 7.342, 13.524], [4.413, 7.566, 10.974], [0.64, 10.018, 6.676], [0.274, 8.526, 6.185], [4.538, 0.976, 7.345], [9.312, 2.118, 13.47], [1.712, 7.989, 5.547], [9.138, 1.995, 11.914], [0.869, 4.764, 13.837], [2.159, 5.83, 21.961], [3.639, 2.642, 16.223], [10.132, 2.335, 21.755], [7.808, 4.921, 16.386], [2.16, 9.33, 21.964], [4.441, 2.175, 19.736], [4.876, 5.737, 19.685], [3.587, 4.073, 19.97], [9.938, 5.859, 19.615], [3.867, 0.669, 15.794], [3.625, 9.329, 23.362], [6.29, 0.586, 22.26], [7.405, 2.337, 21.962], [4.877, 5.835, 21.778], [6.29, 7.584, 22.26], [3.09, 2.443, 18.146], [4.92, 0.583, 23.734], [2.893, 2.748, 14.264], [7.736, 4.086, 23.778], [10.135, 2.304, 19.553], [8.844, 4.162, 19.016], [0.786, 4.08, 20.063], [7.402, 9.336, 21.965], [0.623, 9.171, 17.736], [3.625, 2.329, 23.362], [8.882, 2.334, 23.342], [10.174, 7.584, 23.709], [7.734, 0.587, 23.777], [10.13, 5.833, 21.755], [3.624, 5.829, 23.36], [4.877, 9.335, 21.779], [0.841, 7.465, 19.994], [7.126, 0.734, 17.869], [2.477, 7.579, 23.778], [5.807, 9.664, 17.824], [2.477, 4.079, 23.778], [4.92, 7.581, 23.735], [1.045, 0.579, 22.243], [6.229, 4.87, 13.622], [2.168, 4.252, 18.491], [1.045, 4.079, 22.24], [0.607, 0.677, 20.111], [2.477, 0.579, 23.783], [7.033, 3.948, 18.123], [8.882, 5.833, 23.342], [6.858, 3.613, 15.011], [6.167, 4.121, 20.1], [10.176, 4.081, 23.711], [8.674, 7.176, 18.927], [10.173, 0.584, 23.71], [4.92, 4.083, 23.736], [5.638, 7.605, 20.127], [4.878, 2.336, 21.779], [6.125, 0.508, 20.063], [5.418, 7.465, 16.032], [4.783, 9.483, 19.638], [5.742, 2.289, 18.203], [2.16, 2.328, 21.964], [4.478, 9.176, 16.228], [1.044, 7.58, 22.24], [8.881, 9.334, 23.342], [1.851, 7.638, 18.005], [7.404, 5.835, 21.963], [0.618, 5.777, 17.949], [0.29, 2.494, 17.671], [7.735, 7.584, 23.777], [6.29, 4.085, 22.261], [10.13, 9.334, 21.755], [3.523, 0.464, 19.94], [1.092, 9.721, 14.71], [2.345, 7.71, 16.026], [3.992, 8.824, 8.322], [0.086, 0.945, 10.51], [2.206, 4.107, 16.451], [2.856, 7.957, 10.842], [4.178, 1.907, 11.383], [7.704, 2.345, 16.699], [10.165, 4.361, 16.156], [9.601, 9.375, 19.487], [7.49, 7.433, 16.782], [4.713, 4.404, 11.462], [3.251, 6.034, 18.421], [4.671, 5.816, 16.576], [3.723, 0.599, 13.154], [3.519, 8.768, 18.127], [8.514, 9.831, 17.228], [8.552, 1.162, 19.194], [10.439, 0.315, 16.284], [6.046, 5.71, 18.068]]}, "structure_after_r2SCAN": {"cell_angstrom": [10.5, 10.5, 29.0], "elements": "O Si Si Si O O O Si O O O O O O O Si O O Si Si O O Si O O Si O O Si O Si O Si O Si O O O Si O O O O O Si Si O O O Si O O O O Si O O Si O O O O O Si O Si O Si Si Si O O O O Hf O O O Hf Hf O Hf O Hf Hf O O Hf O O O O Hf O O O O Hf Hf O O O Hf O O Hf O O O O Hf O Hf Hf O O Hf Hf Hf O O O O O O O O O Hf O O Hf Hf Hf Hf O O O O Hf O O O O Li La O O O O La La La O O Li La O O O La O", "tags": "000101011001010100111011011100010111100000010000100101010111101011000101121212111112222212121112122222221121222112121211212212111121221211222111111111111111111111", "positions_angstrom": [[7.743, 0.365, 5.551], [9.655, 6.299, 8.17], [7.18, 1.645, 6.426], [8.329, 6.534, 11.111], [1.966, 5.513, 5.753], [2.741, 3.856, 9.682], [10.245, 7.582, 7.385], [1.745, 9.116, 10.325], [0.227, 2.169, 13.477], [6.762, 8.245, 5.357], [7.498, 1.3, 8.004], [8.492, 0.766, 13.987], [8.402, 5.485, 7.519], [2.195, 10.282, 11.339], [0.429, 5.288, 8.092], [6.863, 0.47, 13.972], [3.124, 0.401, 6.778], [3.268, 7.054, 7.516], [1.595, 8.342, 14.49], [3.333, 3.411, 11.14], [7.013, 5.559, 11.138], [9.973, 4.476, 5.8], [5.678, 5.376, 12.092], [6.462, 10.05, 12.659], [5.882, 6.712, 7.344], [-0.234, 6.177, 13.629], [7.662, 7.997, 11.451], [7.251, 10.162, 10.099], [1.796, 0.036, 7.648], [5.55, 1.588, 6.227], [4.544, 6.226, 8.102], [5.115, 8.892, 10.772], [3.195, 3.532, 8.194], [9.103, 6.578, 9.672], [1.379, 3.356, 13.433], [6.017, 1.83, 13.76], [9.387, 6.349, 14.949], [1.057, 1.199, 8.542], [6.973, 10.341, 8.553], [4.412, 6.795, 5.217], [4.245, 4.676, 7.72], [9.366, 8.758, 5.365], [4.045, 2.17, 8.303], [1.904, 3.676, 11.942], [7.913, 9.271, 5.946], [8.308, 4.665, 6.122], [7.144, 5.593, 5.318], [2.264, 9.379, 8.693], [8.49, 3.378, 14.006], [2.872, 6.86, 5.938], [5.365, 10.351, 8.195], [4.688, 6.647, 9.622], [7.734, 9.245, 7.594], [0.175, 9.239, 10.258], [6.051, 6.814, 5.732], [3.112, 8.826, 14.116], [7.751, 3.126, 6.096], [6.655, 9.228, 11.296], [6.329, 10.22, 15.249], [4.866, 3.696, 15.916], [4.813, 6.778, 12.225], [1.903, 3.441, 7.182], [9.403, 6.117, 12.24], [0.908, 4.65, 6.659], [0.947, 7.274, 13.441], [4.234, 7.503, 10.934], [0.64, 10.018, 6.676], [0.274, 8.526, 6.185], [4.538, 0.976, 7.345], [9.081, 2.126, 13.194], [1.712, 7.989, 5.547], [8.908, 1.957, 11.633], [0.575, 4.703, 13.897], [1.574, 5.606, 21.849], [3.324, 2.468, 16.159], [9.547, 2.11, 21.643], [7.42, 4.786, 16.283], [1.575, 9.106, 21.852], [4.036, 1.923, 19.6], [4.352, 5.506, 19.552], [3.089, 3.815, 19.846], [9.41, 5.621, 19.513], [3.563, 0.492, 15.69], [3.04, 9.105, 23.25], [5.705, 0.362, 22.148], [6.82, 2.113, 21.85], [4.292, 5.611, 21.666], [5.705, 7.36, 22.148], [2.686, 2.199, 18.016], [4.335, 0.359, 23.622], [2.608, 2.614, 14.171], [7.15, 3.862, 23.666], [9.536, 2.102, 19.446], [8.309, 3.939, 18.912], [0.24, 3.864, 19.967], [6.817, 9.112, 21.853], [0.132, 8.955, 17.681], [3.04, 2.104, 23.25], [8.297, 2.11, 23.23], [9.589, 7.36, 23.597], [7.149, 0.363, 23.665], [9.546, 5.609, 21.643], [3.039, 5.605, 23.248], [4.292, 9.11, 21.667], [0.29, 7.242, 19.886], [6.657, 0.491, 17.275], [1.892, 7.354, 23.666], [5.244, 9.574, 17.652], [1.892, 3.855, 23.666], [4.336, 7.356, 23.623], [0.46, 0.355, 22.131], [6.102, 4.98, 13.558], [1.663, 3.943, 18.404], [0.46, 3.855, 22.128], [-0.012, 0.462, 19.983], [1.892, 0.355, 23.671], [6.523, 3.718, 17.966], [8.297, 5.609, 23.23], [6.562, 3.547, 14.831], [5.636, 3.845, 19.933], [9.59, 3.857, 23.599], [8.154, 6.928, 18.791], [9.588, 0.36, 23.598], [4.336, 3.859, 23.624], [5.113, 7.376, 20.005], [4.293, 2.112, 21.667], [5.577, 0.346, 20.063], [4.96, 7.395, 15.935], [4.322, 9.306, 19.548], [5.298, 2.01, 17.945], [1.575, 2.104, 21.852], [3.821, 8.926, 16.247], [0.46, 7.356, 22.128], [8.296, 9.11, 23.23], [1.316, 7.398, 17.99], [6.819, 5.61, 21.851], [0.118, 5.55, 17.846], [-0.069, 2.421, 17.646], [7.15, 7.36, 23.665], [5.705, 3.861, 22.149], [9.545, 9.11, 21.643], [3.024, 0.263, 19.772], [0.664, 9.64, 14.682], [1.907, 7.634, 15.958], [4.065, 8.956, 8.682], [0.226, 1.085, 10.583], [1.869, 3.915, 16.351], [2.671, 7.808, 10.722], [3.776, 1.924, 11.376], [7.329, 2.25, 16.388], [9.754, 4.188, 16.075], [8.982, 9.175, 19.374], [7.093, 7.179, 16.625], [4.602, 4.382, 11.42], [2.697, 5.807, 18.372], [4.245, 5.633, 16.375], [3.634, 0.484, 13.155], [2.995, 8.514, 18.122], [8.072, 9.473, 17.046], [8.067, 0.946, 18.738], [10.029, 0.141, 16.32], [5.504, 5.449, 17.908]]}, "run_times": ["melt and quench of 2 cells with the learned potential PET-MAD, 64 runs (162 atoms): 2,010 to 5,324 s each on 4 vCPUs (AMD EPYC, Intel Xeon).", "r²SCAN relaxation, 127 runs (162 atoms): 122 to 1,111 s each on 16 vCPUs (AMD EPYC, Intel Xeon).", "HSE06 single point, 4 runs (162 atoms): 418 to 564 s each on 16 vCPUs (AMD EPYC)."]}